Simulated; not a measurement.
{"formula": "Ag4Br2Cl2F", "space_group": "C2/m", "property": "magnetic ground state among collinear orders", "method": {"name": "r²SCAN+rVV10", "program": "our DFT code", "known_error": "On oxides and halides that come out as metals without a U in our tests, it told rightly whether a magnet has a net moment or is an antiferromagnet in 25 of 44, and gave moments to 32 of 38 that have no magnetic order. Its competing phases and elements may have used any of our builds. Put on one zero, their energies agreed within 0.13 meV per atom in nine of ten, but about one magnetic run in fifty ended in another state."}, "notes": ["The moments are spins alone, and a site's is that within a sphere whose radius is about 0.4 of its atom's shortest bond.", "A label such as Ag1 counts that element's sites, in the structure's order.", "Without a U, r²SCAN+rVV10 can turn an insulating oxide or halide with moments into a metal.", "r²SCAN+rVV10 can give a metal moments that are too large, or that the real one lacks, and can choose the wrong order."], "caution": "Some of these results are doubtful; see the notes after them.", "structure": {"cell": {"a": 12.686, "b": 3.88, "c": 9.179, "beta": 120.9}, "sites": [["Ag", "4i", 0.196, 0, 0.2949], ["Ag", "4i", 0.4116, 0, 0.0748], ["Br", "4i", 0.1942, 0, 0.7918], ["Cl", "4i", 0.4041, 0, 0.6289], ["F", "2a", 0, 0, 0]], "relaxed_in": "r²SCAN+rVV10", "starting_structure": "a calculated one from the Alexandria database"}, "values": {"magnetic_order": "ferromagnetic", "kind_of_order_is_decided_in_this_method": false, "net_moment_μB_per_formula_unit": 0.93, "magnetisation_T": 0.056, "site_moments_μB": {"Ag1": 0.12, "Ag2": 0.09, "Br": 0.12, "Cl": 0.09}, "spin_polarisation_at_fermi_level_percent": -51, "list_of_orders": [{"order": "parallel spins", "energy_meV_per_magnetic_atom": 0}, {"order": "no moments", "energy_meV_per_magnetic_atom": 2.1}]}, "ground_state": {"method": "r²SCAN+rVV10", "program": "our DFT code", "energy_above_hull_meV_per_atom": 13}, "repeats": [{"of": "relaxation and ground state", "report": ["VASP relaxed Ag₄Br₂Cl₂F again in r²SCAN+rVV10, from our DFT code's structure but with its own starting spins, with VASP's own PAW files and energies of the elements. Our DFT code's values are in brackets.", "It has space group C2/m, with a = 12.679 Å (12.686 Å), b = 3.882 Å (3.880 Å), c = 9.186 Å (9.179 Å), β = 120.81° (120.90°), and no atom shifted by more than 0.011 Å within the cell.", "Formation energy: −0.668 eV per atom (−0.667).", "Volume: 21.57 Å³ per atom (21.54).", "Gap: 0.00 eV (0.00).", "Net moment: 0.96 μB per formula unit (0.93).", "Largest site moment: 0.13 μB (0.12).", "Magnetism: undecided, since the lowest states are too close to rank with confidence. One has no moments, and the results here are for another, which is ferromagnetic, with a net moment of 0.96 μB per formula unit (μ₀M = 0.057 T). The pairs that Br or Cl or F bridges at over 140° are Ag–F–Ag at 5.02 Å (180°) and 5.14 Å (180°); Ag–Cl–Ag at 5.36 Å (179°); and Ag–Br–Ag at 5.69 Å (173°). The moments within atomic spheres, whose radii are about 0.4 of each atom's shortest bond and so grow with it, are Ag1 0.13, Ag2 0.10, Br 0.13, Cl 0.09 μB.", "This is the lowest state found from seven collinear starts. On the structure relaxed from parallel spins, rougher runs with fewer k-points give the states these energies in meV per Ag: parallel, 0; no moments, +1.3. With each relaxed and with the full k-points, the best other state lies 2.0 meV per Ag higher."], "run_times": {"this_calculation": ["VASP, r²SCAN+rVV10 single point, 2 runs (9 atoms, light settings): 2.5 min (108 k-points) and 3.5 min (30 k-points, spin-polarised) on 4 vCPUs.", "VASP, r²SCAN+rVV10 single point, 8 runs (spin-polarised, light settings): from 3.0 min (9 atoms, 108 k-points) to 7.3 min (18 atoms, 60 k-points) on 16 vCPUs, summing to 41 min.", "The learned potential PET-OMat, finite-difference Hessian to precondition DFT's relaxation, 3 runs (9 atoms): 8 to 15 s each on 4 vCPUs (Intel Xeon), summing to 33 s.", "VASP, r²SCAN+rVV10 relaxation, 2 runs (9 atoms, 3 steps): 10 min (240 k-points) and 17 min (108 k-points, spin-polarised) on 16 vCPUs.", "VASP, r²SCAN+rVV10 relaxation (9 atoms, 240 k-points, spin-polarised, 3 steps): 12 min on 32 vCPUs (AMD EPYC).", "VASP, r²SCAN+rVV10 single point with band energies (9 atoms, 240 k-points, bands at 229 k-points, spin-polarised): 17 min on 16 vCPUs (AMD EPYC).", "Together these used 30 vCPU-hours."]}}], "notes_on_the_results": {"notes": ["By their coarse meshes of k-points, the list's energies can be several meV off.", "The polarisation is averaged over about 0.1 eV, and is negative since it favours the minority spin.", "The crystal's relaxation moved far from the starting structure.", "The magnetic order is undecided, since the lowest states are too close to rank with confidence. One of them has no moments, and the values are for another. The pairs that Br or Cl or F bridges at over 140° are Ag–F–Ag at 5.01 Å (180°) and 5.14 Å (180°); Ag–Cl–Ag at 5.35 Å (180°); and Ag–Br–Ag at 5.68 Å (173°).", "This is the lowest state found from seven collinear starts. The list's distances and energies, per Ag, are from rougher runs with fewer k-points, on the structure relaxed from parallel spins. With the two compared states relaxed and with the full k-points, the best other state lies 1.4 meV per Ag higher.", "The majority spin has a gap of 2.12 eV, with the Fermi level within 0.05 eV of its lower edge."]}}